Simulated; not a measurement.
{"fragment": "AlCpI2", "formula": "AlC5H5I2", "abbreviations": {"Cp": "cyclopentadienyl, C5H5"}, "face": "Ni₂Al₃(10-11)", "about": "Part of a network of reactions for the thermal atomic layer deposition of Ni2Al3 on itself. The slab was cut from the crystal at rev-vdW-DF2's lattice (a = 4.023, c = 4.895 Å), and is 8.5 Å thick, with its lowest 56% of atoms held and Al outermost. In rev-vdW-DF2 it had the lowest surface energy of 27 endings of 9 low-index faces that aren't polar, each in its smallest cell, at chemical potentials midway between those of the film's equilibria with its two neighbouring solids. In rev-vdW-DF2's tests of this slab with Cl, CO and an adatom, a finer k-mesh than the energies' moved an energy of adsorption by up to 0.01 eV (0.9%), a wider cell (where the site was the same) by 0.01 eV (0.9%), and more held layers by 0.04 eV (2.9%), where the percentages are of those energies' mean size.", "method": "Plane-wave PAW DFT. rev-vdW-DF2 made the structures and vibrations, from starts that learned potentials proposed, and r²SCAN+rVV10, optB88-vdW and RPBE are single points on those structures. optB88-vdW is close kin to rev-vdW-DF2, so their agreement shows little, and RPBE has no dispersion, so it binds large fragments too weakly. A star marks what is adsorbed. Each fragment is alone in its cell on a clean face, where a film that grows is crowded and rough. Energies are electronic, with no zero-point energy unless they say so. The slab is Al60Ni30, with its lowest 50 atoms held, in a cell of 1.21 nm² by 27.5 Å, with a dipole correction. Its k-mesh is 2×2 shifted for structures and 3×3 for energies, which are extrapolated from a Gaussian smearing of 0.2 eV. Each energy had a search for lower electronic states. rev-vdW-DF2's also tested for a magnet, and the other methods have spin only where it found one. Free molecules and solids were relaxed in rev-vdW-DF2 too, in cells and meshes of their own, and each method has one cutoff for them and the slab. Atoms count as bonded within 1.22 times the sum of their covalent radii plus 0.1 Å, and hollows of different stacking aren't told apart. Wavenumbers are with the slab held still, so by the reduced mass the stretch of a bond to one of its atoms is too low, by up to about half where that atom is much the lighter.", "search": "The learned potential PET-MAD relaxed 112 starts, which were made by docking it at random sites. It then tried 96 changes to the lowest. Another learned potential relaxed 144 more starts. DFT relaxed 5 of the proposed structures.", "known_errors": ["Against 9 binding energies of H, O and small molecules on Ru, Rh and Ir, derived from measurements, the mean absolute error was 0.33 eV (29% of the mean size) in rev-vdW-DF2, 0.49 (43%) in r²SCAN+rVV10, 0.33 (29%) in optB88-vdW and 0.29 (25%) in RPBE. In rev-vdW-DF2, all of them were too strong. RPBE's error is mostly that of NH₃ and two alkanes, which it binds too weakly or not at all. In rev-vdW-DF2, 7 differences between them of over 0.2 eV (0.61 on average) were 25% off, and 100% had the right sign. So rev-vdW-DF2 missed our pass mark (0.2 eV and 25%, with differences under 50% off and 85% right in sign). Trends between faces are barely tested. No measured case had a halogen, a precursor or a large ligand, or was on Mo or a compound.", "In all 26 whole reactions that were checked against tabulated enthalpies (of metal halides, carbonyls and RuO₄), all four methods put the way from the gaseous precursor to the film too far uphill, by a mean 1.6 to 1.9 eV a molecule (47% to 57% of the mean size). Their spread doesn't show this error, and how it's shared among the steps is unknown.", "A random 75 early fragments were searched again, about three times as hard and from another seed. In rev-vdW-DF2 that found a state over 0.1 eV lower (3% of a mean formation energy) in 6 of them, by at most 0.8 eV. The larger ones among them had had about 50 to 65 starts on PET-MAD, where later ones have 112."], "first_starts_that_became_something_else_on_PET-MAD": {"Al(Cp)* + 2 I*": 54, "AlCpI* + I*": 19}, "adsorption_energy_eV": {"reaction": "AlCpI2(g) → AlCpI2*", "rev-vdW-DF2": -2.82, "r²SCAN+rVV10": -2.79, "optB88-vdW": -2.91, "RPBE": -1.32, "range": "1.59 eV, 65% of their mean size (0.12 eV without RPBE)", "signs": "agree"}, "formation_energy_eV": {"reaction": "Al(solid) + 5 CH4(g) + 2 HI(g) → AlCpI2* + 8.5 H2(g)", "rev-vdW-DF2": 1.06, "r²SCAN+rVV10": 1.65, "optB88-vdW": 0.77, "RPBE": 3.3, "range": "2.53 eV, 149% of their mean size (0.88 eV without RPBE)", "signs": "agree"}, "desorption": {"about": "Whole, by detailed balance with an ideal gas, assuming that every collision sticks with no barrier, on 15 sites a nm². It may react sooner. The adsorbate's atoms vibrate harmonically on a rigid slab, with imaginary modes and those under 50 cm⁻¹ raised to that, which understates the entropy of what is loosely bound.", "°C": [200, 300, 400], "rev-vdW-DF2_zero_point_change_on_adsorbing_eV": -0.05, "free_energy_of_adsorption_at_10_Pa_eV": {"rev-vdW-DF2": [-1.36, -1.05, -0.74], "r²SCAN+rVV10": [-1.33, -1.02, -0.71], "optB88-vdW": [-1.45, -1.14, -0.83], "RPBE": [0.14, 0.45, 0.76]}, "log10_rate_constant_per_s": {"rev-vdW-DF2": [-10.8, -5.6, -2.0], "r²SCAN+rVV10": [-10.5, -5.3, -1.8], "optB88-vdW": [-11.8, -6.4, -2.7], "RPBE": [5.1, 7.6, 9.2], "range": [16.9, 14.0, 11.9], "range_without_RPBE": [1.3, 1.1, 0.9]}}, "in_rev-vdW-DF2": {"bonded": "Al to 1 Al; C to 1 Al (×4); I to 1 Al (×2)", "bonds_to_the_slab_Å": {"Al1–Al(s)": [2.51], "C2–Al(s)": [2.13], "C4–Al(s)": [2.47], "C6–Al(s)": [2.47], "C8–Al(s)": [2.13], "I12–Al(s)": [2.85], "I13–Al(s)": [2.85]}, "own_bonds_Å": {"C2–C4": 1.49, "C4–C6": 1.38, "C6–C8": 1.49, "Al1–C10": 1.98, "C2–C10": 1.57, "C8–C10": 1.57, "Al1–I12": 2.71, "Al1–I13": 2.71}, "bader_charge_e": -2.29, "bader_charges_e": {"Al1": 1.24, "C2": -0.54, "C4": -0.21, "C6": -0.21, "C8": -0.54, "C10": -0.61, "I12": -0.76, "I13": -0.76}, "work_function_eV": {"clean": 3.87, "with_it": 3.95}, "largest_move_of_a_slab_atom_Å": 0.4, "wavenumbers_cm-1": "23 39 46 67 74 80 109 144 187 245 249 268 300 318 409 558 605 700 754 756 819 860 886 931 950 971 980 1054 1061 1137 1205 1217 1287 1456 2843 2961 2963 3069 3086", "poses_and_their_eV_above_it_on_the_structures_mesh": [["Al to 1 Al; I to 1 Al (×2)", -0.01], ["Al to 1 Al; C to 1 Al (×4); I to 1 Al (×2)", 0.0], ["Al to 2 Al; C to 1 Al (×2); I to 1 Al (×2)", 0.05], ["Al to 2 Al; C to 1 Al (×2); I to 1 Al (×2)", 0.11]], "structure_Å": "Al1 0.00 0.00 2.22; C2 -2.44 -1.68 2.32; H3 -3.14 -1.12 2.96; C4 -2.68 -3.15 2.35; H5 -3.67 -3.60 2.46; C6 -1.50 -3.85 2.35; H7 -1.43 -4.94 2.46; C8 -0.32 -2.94 2.32; H9 0.51 -3.30 2.96; C10 -0.96 -1.61 2.85; H11 -1.00 -1.67 3.96; I12 -0.87 2.47 2.94; I13 2.59 0.40 2.94; Al(s) -0.20 -0.33 -0.26; Al(s) -2.80 -1.06 0.32; Al(s) -2.38 -3.98 0.04; Al(s) 0.39 -2.97 0.32; Al(s) -0.91 2.30 0.10; Al(s) 2.46 0.29 0.10"}, "doubts": ["Some of these results are doubtful; see the notes after them."], "notes_on_the_results": {"doubts": ["It has a ring that lies on the slab, and holds its Al by only one carbon, so it's well on the way to splitting.", "In DFT 1 of its 5 starts didn't stay whole, and the lowest of those became AlCpI* + I*, so this minimum may be a high and short-lived one, whose energy is no guide to how strongly the face binds it."]}, "run_times": ["a search for a fragment's poses with the learned potential PET-MAD (103 atoms): 1,423 s on 16 vCPUs (AMD EPYC).", "relaxations with a learned potential, and not DFT (103 atoms): 16 s on one shared H100.", "rev-vdW-DF2 relaxation of a slab, 6 runs (90 to 103 atoms): 31 to 404 s each on 16 vCPUs (AMD EPYC, Intel Xeon).", "rev-vdW-DF2 single point on a slab, with a search for lower electronic states, 4 runs (90 to 103 atoms): 22 to 676 s each on 16 vCPUs (AMD EPYC, Intel Xeon).", "r²SCAN+rVV10 single point on a slab, with a search for lower electronic states, 2 runs (90 to 103 atoms): 209 to 553 s each on 16 vCPUs (Intel Xeon).", "optB88-vdW single point on a slab, with a search for lower electronic states, 2 runs (90 to 103 atoms): 40 to 123 s each on 16 vCPUs (AMD EPYC, Intel Xeon).", "RPBE single point on a slab, with a search for lower electronic states, 2 runs (90 to 103 atoms): 51 to 205 s each on 16 vCPUs (AMD EPYC, Intel Xeon).", "rev-vdW-DF2 force constants of an adsorbate by finite differences in the DFT code, 3 runs (103 atoms): 367 to 544 s each on 16 vCPUs (AMD EPYC, Intel Xeon)."]}